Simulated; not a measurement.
{"formula": "TlBa2NpO6", "space_group": "C2/m", "property": "orbital make-up of the electronic states", "method": {"name": "r²SCAN, with Löwdin's projections of the states", "program": "our DFT code", "known_error": "In our tests on 61 crystals, our DFT code and VASP agreed within 0.05 eV on a centre and 1 point on a share nine times in ten, but another choice of orbitals often changes a share by 10 to 60% of itself, and typically moves a centre by 0.1 eV, or by 0.3 for an early metal's d and 0.7 for a metal's p."}, "notes": ["Our DFT code projects the states on free atoms' orbitals, made orthogonal by Löwdin's method, and our own script averages over energy, so counts and shares are approximate.", "A shell's centre is the mean energy of the middle 80% of its filled states, over all its element's atoms, and its marks are the means around their 10% and 90% points. Its count includes its share of the bonds, so a formally empty shell has one too.", "What a shell has below the lowest energy that is counted, as in the 2s bands of N, O and F, is left out, so its count can be short.", "Energies are from the valence-band top, and states are counted down to −12 eV, or −17 for Tl 6s and Ba 5p. A shell may have gaps between its marks, so its centre is a mean and needn't be a level. Weight in a distant band can pull a mark far out, and the centre too.", "In reality the 5f states of Np are much changed by spin–orbit coupling and by correlation, which are left out, so their figures are only a rough guide.", "The shares of the highest filled and the lowest empty state are means over any states that are degenerate with them. Those within 0.3 eV can differ, since a flatter band nearby can outweigh that state.", "The rest of the states lies in shells that aren't named, such as most elements' outer s, or in no orbital, as between the atoms. Most metals' empty p shells aren't projected on, so their neighbours' counts and shares take in part of that weight.", "The empty d shell of Ba is projected on for the shares, and not for the counts.", "The d shells of Ba and Np are wide enough to take in part of the neighbours' states, so their weight in the filled states can be too high.", "These states are calculated without spin–orbit coupling, which would split Ba 5p and Tl 6p.", "The remaining notes are on the crystal's structure and ground state.", "Where empty 5f levels set the gap, that in r²SCAN can be far narrower than a hybrid functional's, and we haven't tested it against measurement.", "With spin–orbit coupling a gap in r²SCAN is usually too narrow, so it needn't be nearer the real one than the gap without."], "structure": {"cell": {"a": 10.899, "b": 6.211, "c": 6.478, "beta": 123.06}, "sites": [["Tl", "2a", 0, 0, 0], ["Ba", "4i", 0.2474, 0, 0.7302], ["Np", "2d", 0, 0.5, 0.5], ["O", "4i", 0.3016, 0, 0.1839], ["O", "8j", 0.0723, 0.2748, 0.3653]], "relaxed_in": "r²SCAN", "starting_structure": "a calculated one from the Alexandria database"}, "values": {"filled_shells": {"Tl 6s": {"electrons_per_atom": 1.8, "centre_eV": -3.52, "lower_mark_eV": -5.4, "upper_mark_eV": -0.2}, "Tl 6p": {"electrons_per_atom": 0.7, "centre_eV": -3.04, "lower_mark_eV": -6.4, "upper_mark_eV": -1.3}, "Ba 5p": {"electrons_per_atom": 5.9, "centre_eV": -11.5, "lower_mark_eV": -11.7, "upper_mark_eV": -10.7}, "Np 6d": {"electrons_per_atom": 1.8, "centre_eV": -3.69, "lower_mark_eV": -5.4, "upper_mark_eV": -3.1}, "Np 5f": {"electrons_per_atom": 3.5, "centre_eV": -2.51, "lower_mark_eV": -3.2, "upper_mark_eV": -0.8}, "O 2p": {"electrons_per_atom": 4.8, "centre_eV": -2.51, "lower_mark_eV": -4.0, "upper_mark_eV": -1.0}}, "shares_within_0.3_eV_of_the_valence_band_top_percent": {"O 2p": 51, "Tl 6s": 23, "Np 5f": 14, "Ba 5d": 1, "Np 6d": 1, "the rest": 9}, "shares_within_0.3_eV_of_the_conduction_band_bottom_percent": {"Np 5f": 99}, "shares_of_the_highest_filled_state_percent": {"O 2p": 49, "Tl 6s": 22, "Np 5f": 17, "Ba 5d": 1, "the rest": 10}, "shares_of_the_lowest_empty_state_percent": {"Np 5f": 99, "Ba 5d": 1}}, "ground_state": {"method": "r²SCAN", "program": "our DFT code", "energy_above_hull_meV_per_atom": 84, "magnetic_order": "none"}, "notes_on_the_results": {"notes": ["The highest energy at which Ba 5p holds most of the states is −11.17 eV, and the next band begins 0.95 eV above that."]}, "run_times": {"this_property": ["Our DFT code, r²SCAN single point with density of states, 2 runs (10 atoms, 294 k-points, 1,440-point k-mesh for the density of states): 46 to 54 s each on 16 vCPUs (Intel Xeon).", "Of these, the runs added for the analysis of the shells (methods run: r²SCAN) used 12 vCPU-minutes.", "Of these, the runs added for the analysis of the band edges (methods run: r²SCAN) used 14 vCPU-minutes.", "A calculation may also rest on runs that weren't added for it."]}}